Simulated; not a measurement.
{"formula": "RbAuUTeSe2", "space_group": "Cmcm", "property": "magnetic ground state among collinear orders", "method": {"name": "r²SCAN+rVV10", "program": "dft", "known_error": "On compounds of Ce, Yb and the actinides in our tests, it told rightly whether a magnet has a net moment or is an antiferromagnet in 29 of 41, and gave moments to 30 of 43 that have no magnetic order. Its competing phases and elements may have used any of our builds. Put on one zero, their energies agreed within 0.13 meV per atom in nine of ten, but about one magnetic run in fifty ended in another state."}, "notes": ["The moments are spins alone, and a site's is that within a sphere whose radius is about 0.4 of its atom's shortest bond.", "The values with spin–orbit coupling rest on a further run, with no atom moved and the spins started along c. All the others leave it out. A small change in an actinide's spin doesn't show that the coupling matters little.", "A partly filled 5f shell has several states in r²SCAN, and a calculation can end in one that is up to 0.1 eV per atom above the lowest, with another gap and another ranking of the magnetic orders.", "The moments on uranium are the spins alone, without the orbital moment, which opposes the spin and is usually as large or larger. The real moments on uranium, and their order, may be quite different, or they may vanish.", "r²SCAN puts the filled 5f levels of uranium too high and the empty ones too low, so the real gap may be much wider than r²SCAN's."], "caution": "Some of these results are doubtful; see the notes after them.", "structure": {"cell": {"a": 4.216, "b": 15.724, "c": 11.117}, "sites": [["Rb", "4c", 0, 0.2296, 0.25], ["Au", "4c", 0, 0.5283, 0.25], ["U", "4a", 0, 0, 0], ["Te", "4c", 0, 0.9148, 0.25], ["Se", "8f", 0, 0.3813, 0.5546]], "relaxed_in": "r²SCAN+rVV10", "starting_structure": "a calculated one from the Open Quantum Materials Database"}, "values": {"magnetic_order": "antiferromagnetic", "kind_of_order_is_decided_in_this_method": true, "net_moment_μB_per_formula_unit": 0.0, "site_moments_μB": {"U": [2.06, -2.06], "Te": [0.04, -0.04]}, "with_spin_orbit": {"sizes_of_spin_moments_μB": {"U": 1.92}}, "without_it_on_the_same_k_points": {"sizes_of_spin_moments_μB": {"U": 2.06}}, "list_of_orders": [{"order": "the ground state's order (spins opposed in all of the U–U pairs at 4.22 Å, none at 5.56 Å and half at 8.14 Å)", "energy_meV_per_magnetic_atom": -1.1}, {"order": "spins opposed in none of the U–U pairs at 4.22 Å, none at 5.56 Å and all at 8.14 Å", "energy_meV_per_magnetic_atom": -0.1}, {"order": "parallel spins", "energy_meV_per_magnetic_atom": 0}, {"order": "spins opposed in half of the U–U pairs at 4.22 Å, half at 5.56 Å and 3/4 at 8.14 Å", "energy_meV_per_magnetic_atom": 1.8}]}, "ground_state": {"method": "r²SCAN+rVV10", "program": "dft", "energy_above_hull_meV_per_atom": 15}, "notes_on_the_results": {"notes": ["By their coarse meshes of k-points, the list's energies can be several meV off.", "Spins are opposed in all of the U–U pairs at 4.22 Å and in none at 5.56 Å. The spins form alternating (110) layers, 4.1 Å apart.", "This is the lowest state found from 11 collinear starts. The list's distances and energies, per U, are from rougher runs with fewer k-points, on the structure relaxed from parallel spins. With the full k-points, and relaxed only where that promised a gain, this state lies 1.1 meV per U below parallel spins. Relaxing this order promised next to no gain, so its structure is the one to which the parallel start relaxed. The list leaves out further states, from +3.0 up.", "The ground state's band edges weren't searched for again with spin–orbit coupling, so its gap with that may be too wide."]}}